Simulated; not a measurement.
{"formula": "Ga2AtBr", "space_group": "C2/m", "property": "refractive index and optical absorption", "method": {"name": "r²SCAN with spin–orbit coupling, by independent particles, with the shift that would give HSE06's gap without the coupling, and without excitons, local fields or phonons", "program": "dft", "known_error": "In our tests it missed 15 measured gaps of compounds of Tl, Pb or Bi by 0.4 eV on average, mostly too low, and eight refractive indices were 4% too high."}, "notes": ["Each transition is smeared by 0.1 eV, which limits how well an onset is placed.", "The remaining notes are on the crystal's structure and ground state.", "Nearly all the compounds of At from which the hull is built are copies of like elements' compounds, so a missing competing phase is likelier than usual.", "Spin–orbit coupling, left out unless a result names it, is strong in At. In our r²SCAN tests it raised four astatides' formation energies by 0.2 eV per At atom, lowered KAtF₄'s by as much, and narrowed the astatides' gaps by up to 0.9 eV.", "The ground state's two gaps alone don't show whether spin–orbit coupling has inverted the bands.", "With spin–orbit coupling a gap in r²SCAN+rVV10 is usually too narrow, unless the bands are inverted, so it needn't be nearer the real one than the gap without."], "caution": "Some of these results are doubtful; see the notes after them.", "values": {"refractive_index_at_long_wavelengths": 2.79, "electronic_permittivity": 7.77, "refractive_index_at_589_nm": 2.53, "refractive_index_at_589_nm_by_polarisation": {"along b": 2.5, "at 6° from c": 2.66, "nearly perpendicular to the bc plane": 2.76}, "birefringence_at_long_wavelengths": 0.929, "birefringence_at_589_nm": 0.268, "abbe_number": null, "onset_of_direct_absorption_at_1_per_μm_eV": 0.97, "onset_above_band_gap_eV": 0.28, "onset_of_direct_absorption_at_10_per_μm_eV": 1.4, "direct_absorption_at_589_nm_per_μm": 14, "efficiency_of_an_ideal_solar_cell_0.5_μm_thick_by_direct_absorption_percent": 19.2}, "structure": {"cell": {"a": 8.748, "b": 4.594, "c": 14.344, "beta": 103.89}, "sites": [["Ga", "4i", 0.2015, 0, 0], ["Ga", "4i", 0.2949, 0, 0.4997], ["At", "4i", 0.4375, 0, 0.3407], ["Br", "4i", 0.0523, 0, 0.1329]], "relaxed_in": "r²SCAN+rVV10", "starting_structure": "a guess, made by putting other elements into another crystal's structure, with its cell estimated from like compounds, by learned potentials and a fit to DFT's volumes"}, "ground_state": {"method": "r²SCAN+rVV10", "program": "dft", "energy_above_hull_meV_per_atom": 18, "magnetic_order": "none"}, "notes_on_the_results": {"notes": ["Every transition is moved up by 0.44 eV, which without the coupling would make the least direct gap 1.02 eV, as in HSE06. The coupling narrows r²SCAN's least direct gap by 0.21 eV, to 0.37 eV, which the shift makes 0.81 eV. It narrows r²SCAN's band gap by 0.20 eV, and the same change turns the 0.90 eV in HSE06 into 0.70 eV.", "Some polarisation reaches 1 per μm at 0.94 eV, and at 1.90 eV all of them do, a spread of 0.96 eV. The first polarisation lies along b and the last nearly perpendicular to the ab plane, 90° apart.", "Up to 8 eV, the mean ε₂, smoothed by 0.1 eV, has peaks of 4.7 at 1.5 eV, 6.0 at 3.9 eV, 6.5 at 5.0 eV and 6.6 at 5.7 eV.", "Light of 589 nm lies above the direct gap, so the index there is the real part of a complex one, which we haven't tested and which can change fast with the wavelength. The mean index rises by 0.1320 from 656 to 486 nm, for an Abbe number of 11.5, which doesn't count, since the crystal absorbs at or near those wavelengths.", "Sunlight (AM1.5G) offers 60.8 mA/cm² above the band gap of 0.70 eV, of which a film 500 nm thick on a mirror, with no reflection at its front, absorbs 50.2 by direct transitions. With only the radiative loss of a perfect absorber with that gap, a film's efficiency would be 19.2%. That is as uncertain as the absorption near the edge.", "Without the coupling, by the same functional and shift, absorption would reach 1 per μm at 1.10 eV, which is 0.20 eV above its band gap of 0.90 eV; the spread between polarisations would be 1.96 eV; at 589 nm the absorption would be 13 per μm and the index 2.26; a film's efficiency would be 24.9%.", "Local fields would lower the index and the absorption most for light polarised perpendicular to its layers. In our tests on four layered semiconductors, that index less the one within the layers was 0.2 to 0.6 too high, so a large birefringence may be half the real one, and a small one many times too small or of the wrong sign. The shift exceeds the unshifted direct gap with the coupling, so the strength of the absorption near the edge is uncertain.", "The remaining notes are on the crystal's structure and ground state.", "The crystal's relaxation began in space group P-1 with 8 atoms in the primitive cell, and ended within 0.03 Å of the higher symmetry of space group C2/m.", "In r²SCAN+rVV10, a gap as narrow as this crystal's is often half the real one, or less."]}, "run_times": {"this_property": ["r²SCAN single point (8 atoms, 40 k-points): 29 s on 4 vCPUs (Intel Xeon).", "r²SCAN single point (8 atoms, 160 k-points): 20 s on 16 vCPUs (Intel Xeon).", "r²SCAN single point with band energies, 2 runs (8 atoms, 112 k-points): 14 s (bands at 30 k-points) and 27 s (bands at 248 k-points) on 16 vCPUs (Intel Xeon).", "r²SCAN single point with band energies (8 atoms, 112 k-points, bands at 15 k-points): 39 s on 4 vCPUs (Intel Xeon).", "HSE06 single point with band energies (8 atoms, 60 k-points, bands at 2 k-points): 57 s on 32 vCPUs (Intel Xeon).", "r²SCAN+SOC single point with band energies (8 atoms, 60 k-points, with a search for the band edges over many further k-points): 6.3 min on 16 vCPUs (Intel Xeon).", "r²SCAN+SOC ground state and band symmetries (8 atoms, 6×6×6 k-mesh): 3.9 min on 16 vCPUs (Intel Xeon).", "r²SCAN+SOC single point with independent-particle optics (8 atoms, 72 k-points, 576-point k-mesh for the optics, 98 empty bands): 37 min on 16 vCPUs (Intel Xeon).", "r²SCAN single point with independent-particle optics (8 atoms, 72 k-points, 576-point k-mesh for the optics, 49 empty bands): 2.9 min on 16 vCPUs (Intel Xeon).", "r²SCAN single point with independent-particle optics (8 atoms, 112 k-points, 49 empty bands, k·p interpolation between the k-points): 47 min on 4 vCPUs (Intel Xeon).", "Together these used 17 vCPU-hours."]}}